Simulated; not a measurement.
{"formula": "CuSe6F2", "space_group": "P-1", "property": "magnetic ordering temperature, exchange couplings and magnons", "method": {"name": "r²SCAN+rVV10 fit to collinear orders' energies, with a classical Monte Carlo", "program": "The DFT code and UppASD 6.0.2", "known_error": "Our tests had too few crystals with such spins to give its error."}, "notes": ["The couplings are from the energies of collinear orders, with the relaxed crystal held. 18 runs were made, in cells of up to 36 atoms. The k-meshes have 24 to 60 points.", "The Curie–Weiss temperature is much rougher than an ordering temperature, and can have the wrong sign where couplings compete.", "With the same couplings, quantum spins S would have mean-field and Curie–Weiss temperatures (S + 1)/S times as large as these classical ones.", "The remaining notes are on the crystal's structure and ground state.", "Without a U, the gap in r²SCAN+rVV10 of a compound with moments on an open d shell can be several times too narrow.", "r²SCAN+rVV10 can choose the wrong magnetic order, or give one to a crystal that really has none."], "caution": "Some of these results are doubtful; see the notes after them.", "values": {"neel_temperature_K": null}, "structure": {"cell": {"a": 4.2, "b": 7.05, "c": 7.146, "alpha": 76.4, "beta": 104.73, "gamma": 96.57}, "sites": [["Cu", "1a", 0, 0, 0], ["Se", "2i", 0.2104, 0.7858, 0.5229], ["Se", "2i", -0.0128, 0.4238, 0.2229], ["Se", "2i", 0.203, 0.2753, 0.7567], ["F", "2i", 0.3572, 0.0581, 0.1886]], "relaxed_in": "r²SCAN+rVV10", "starting_structure": "a calculated one from the Alexandria database"}, "ground_state": {"method": "r²SCAN+rVV10", "program": "dft", "energy_above_hull_meV_per_atom": 111, "magnetic_order": "antiferromagnetic"}, "notes_on_the_results": {"notes": ["The fit is too poor for any of the figures below to be given as a value. Such a misfit comes from couplings of more than two spins, from orbitals that are filled differently in different orders, or from longer couplings than could be fitted.", "They are fitted to E = −Σ J e·e over pairs of unit vectors, so a positive J favours parallel spins. There are 6 couplings, out to 8.4 Å, which take in those of longer bonds. Of the couplings, 5 are too small to tell from none, and taken as none. The fit misses the energies by 2.7 meV per spin, where those energies span 8.3 meV per spin. The spins are Cu 1.0 μB, by the orders' net moments.", "The chief couplings in meV, each with the first atom's number of such neighbours and how their spins lie: Cu–Cu −1.70 (2 at 7.05 Å, opposed).", "All of one atom's couplings add up to: Cu +3.40 meV. In such a sum each counts as positive where it favours this order. In the model, parallel spins lie 3.4 meV per spin above this order, with the structure held.", "In the model this order is stable against every small turn, so no spiral, canting or other order lies lower.", "In a classical Monte Carlo (UppASD) it orders at 0.42 K, against 13 K in mean field. Its couplings of over a twentieth of the strongest join the spins only into chains. The Monte Carlo's figure then rests on what little holds the order together, and on the shape of the sample that was simulated, so it isn't given as a value. Whether and where the real crystal orders would also depend on quantum fluctuations and on the anisotropy, which is left out. The Curie–Weiss temperature is −13 K for these classical spins.", "Magnons, by UppASD's linear spin-wave theory without anisotropy: their band is 6.8 meV wide, and long waves travel at 7.3 km/s in the fastest direction. The long waves' speed in the slowest direction couldn't be settled.", "The remaining notes are on the crystal's structure and ground state.", "The crystal's relaxation moved far from the starting structure.", "Started from a learned potential's guess instead, DFT relaxes the crystal into another form, with space group C2/m and 21.99 Å³ per atom, which is 10 meV per atom lower, and which the energy above the hull doesn't count."]}, "run_times": {"this_property": ["r²SCAN+rVV10 single point, 18 runs (spin-polarised): from 8 s (18 atoms, 48 k-points) to 29 s (36 atoms, 24 k-points) on 16 vCPUs (AMD EPYC), summing to 5.2 min.", "UppASD, classical Heisenberg Monte Carlo temperature scan with the model's ground state and spin waves (2 spins and 2 couplings per cell, supercells of some thousands of spins): 27 s on 16 vCPUs (AMD EPYC).", "Together these used 91 vCPU-minutes."]}}